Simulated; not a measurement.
{"formula": "BaMgPdGa", "space_group": "R3m", "property": "plasma frequency and Fermi velocity", "method": {"name": "r²SCAN", "program": "The DFT code and BoltzTraP2 26.3.1", "known_error": "In our tests on 28 metals, its plasma frequencies missed the measured ones by 13% in the median and were mostly too high, most of all in the magnets Fe and FeSn, at 1.7 and 2.6 times the measured."}, "notes": ["BoltzTraP2 interpolated the bands from 517 irreducible k-points. The sums over the Fermi surface are at 300 K, without spin–orbit coupling. The plasma frequency is Drude's, unscreened. All electrons are taken to have one mean free path λ, which isn't calculated. Correlations that make electrons heavier are left out."], "structure": {"cell": {"a": 4.5, "c": 18.281}, "sites": [["Ba", "3a", 0, 0, 0], ["Mg", "3a", 0, 0, 0.1855], ["Pd", "3a", 0, 0, 0.4792], ["Ga", "3a", 0, 0, 0.7979]], "relaxed_in": "r²SCAN", "starting_structure": "a calculated one from the Alexandria database"}, "values": {"plasma_frequency_eV": 4.35, "rms_fermi_velocity_1e5_m_per_s": 5.25, "resistivity_times_mean_free_path_1e-16_ohm_m2": 15.3, "lowest_plasma_frequency_eV": 2.11, "highest_plasma_frequency_eV": 5.11, "resistivity_times_mean_free_path_along_best_axis_1e-16_ohm_m2": 11.7, "resistivity_times_mean_free_path_along_worst_axis_1e-16_ohm_m2": 39.4}, "ground_state": {"method": "r²SCAN", "program": "dft", "energy_above_hull_meV_per_atom": 109, "magnetic_order": "none"}, "notes_on_the_results": {"notes": ["The plasma frequency is 5.11 eV in the ab plane and 2.11 along c, with a root mean square of 4.35. On their own k-mesh, these sums have 0.70 states per eV and atom at the Fermi level.", "The resistivity times λ is 11.7 × 10⁻¹⁶ Ω m² in the ab plane and 39.4 along c, with a harmonic mean of 15.3."]}, "run_times": {"this_property": ["r²SCAN single point with band energies, 4 runs (4 atoms, 500 k-points): from 16 s to 31 s (both of those: bands at 320 k-points) on 4 vCPUs, summing to 1.7 min.", "r²SCAN single point with band energies (4 atoms, 500 k-points, bands at 517 k-points): 10 s on 16 vCPUs (AMD EPYC).", "BoltzTraP2, band interpolation and Boltzmann transport, 3 runs (4 atoms, 3 bands): from 6 s (213 irreducible k-points) to 7 s (517 irreducible k-points) on 4 vCPUs (AMD EPYC), summing to 20 s.", "Together these used 11 vCPU-minutes."]}}